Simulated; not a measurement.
{"formula": "CoCu", "space_group": "P3m1", "property": "magnetocrystalline anisotropy and orbital moments", "method": {"name": "r²SCAN with spin–orbit coupling, in the projected form, by second variation, summed by tetrahedra", "program": "dft", "known_error": "On 20 ferromagnetic metals in our tests, given their measured structures and orders, it had the measured easy direction for 16 and the anisotropy constant within a factor of two for 10, but another order can reverse its sign. r²SCAN has no unique form for spins that can tilt. On 60 random magnets with small cells, in the DFT code but with smearing, older PAW data and coarser k-meshes, the spin–orbit part in its multicollinear form, which we trust less, differed from the projected form's by a median of 21%, and had the other sign for 6. In the projected form, second variation came within 10% of self-consistent runs for 56 of the 58 of those that had both."}, "notes": ["These values belong to the calculated collinear order, which may well not be the real one, and another order would have others.", "The anisotropy is for 0 K, and includes the dipolar energy. We haven't tested the orbital moments against measurements.", "An element's sites are numbered as they come in the structure.", "The remaining notes are on the crystal's structure and ground state.", "r²SCAN puts the magnetic metals Cr, Fe and Co too low in energy beside many of their compounds, so one that has been made can seem unstable, most of all where that element is among its competing phases.", "r²SCAN can give a metal moments that are too large, or that the real one lacks, and can choose the wrong order."], "caution": "Some of these results are doubtful; see the notes after them.", "values": {"anisotropy_constant_MJ_per_m3": -0.002, "anisotropy_energy_meV_per_magnetic_atom": -0.0003, "easy_plane_at_right_angles_to": "c", "direction_is_clear_of_the_k_point_error": false, "spin_magnetisation_T": 0.96, "orbital_moments_μB": {"spins along c": {"Co1": 0.082, "Co2": 0.082, "Co3": 0.079, "Co4": 0.078}, "spins along a": {"Co1": 0.086, "Co2": 0.086, "Co3": 0.074, "Co4": 0.074}}}, "structure": {"cell": {"a": 2.497, "c": 16.455}, "sites": [["Co", "1a", 0, 0, 0], ["Co", "1a", 0, 0, 0.3641], ["Co", "1b", "1/3", "2/3", 0.1199], ["Co", "1c", "2/3", "1/3", 0.2438], ["Cu", "1a", 0, 0, 0.7452], ["Cu", "1b", "1/3", "2/3", 0.4916], ["Cu", "1b", "1/3", "2/3", 0.872], ["Cu", "1c", "2/3", "1/3", 0.6183]], "relaxed_in": "r²SCAN", "starting_structure": "a calculated one from the Open Quantum Materials Database"}, "ground_state": {"method": "r²SCAN", "program": "dft", "energy_above_hull_meV_per_atom": 41, "magnetic_order": "ferromagnetic", "kind_of_order_is_decided_in_this_method": false}, "notes_on_the_results": {"notes": ["Spin–orbit coupling is added to the collinear state by second variation. In r²SCAN the spin moments within atomic spheres are Co1 1.95, Co2 1.93, Co3 1.96, Co4 1.96 μB.", "The spins come out lying in the plane at right angles to c. Along c they cost 0.0003 meV per magnetic atom more, so K = −0.0020 MJ/m³, to within about 0.0263 from the k-points and how they are summed. K is too near its error, so which direction is easier isn't settled.", "In meV per magnetic atom, the energy along a less that along c is made of +0.050 from spin–orbit coupling in second variation with smearing, +0.001 from removing the smearing and −0.051 from the dipolar fields between the atoms (without a sample's shape). Half the change in each element's spin–orbit energy is Co +0.026, Cu +0.024. That splits what two elements cause together equally between them, and would add up to the first part if second order were exact.", "Orbital moments are means over a site's atoms, projected on orthogonalised (Löwdin) atomic orbitals, in second variation, and positive where parallel to the atom's spin.", "The anisotropy field 2|K|/M would be 0.0053 T, but no field, magnetic hardness or energy product is given as a value, since K's sign isn't settled.", "The dipolar part is summed over the spin density of the run without spin–orbit coupling. It leaves out each atom's field on itself, taking an atom to be all the points that lie nearest to it. With touching spheres as the atoms, it would be −0.050 meV per magnetic atom, in place of −0.051.", "In its projected form, r²SCAN sees the spin density only along the direction that is being tested, so a tilt of the spins away from that direction has no exchange field.", "The finest k-mesh has 3,600 points. The directions' energies are summed on it by tetrahedra, which have no smearing but converge more slowly with the k-mesh. The density, the spin and orbital moments and the elements' shares have a Gaussian smearing of 0.1 eV. The PAW data and the cutoff, of 561 eV, are the defaults of the DFT code.", "The remaining notes are on the crystal's structure and ground state.", "The magnetic order is undecided, since the lowest states are too close to rank with confidence."]}, "run_times": {"this_property": ["r²SCAN single point (8 atoms, 450 k-points, spin-polarised): 47 s on 4 vCPUs (Intel Xeon).", "NumPy and SciPy, dipolar sum over the spin density: 4 s on 4 vCPUs (Intel Xeon).", "r²SCAN single point with force-theorem magnetic anisotropy, continued from the converged state (8 atoms, 450 k-points, 3,600-point k-mesh for the non-self-consistent bands, spin-polarised): 5.2 min on 4 vCPUs (Intel Xeon).", "Together these used 24 vCPU-minutes."]}}